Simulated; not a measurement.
{"formula": "Ni8Si2As", "space_group": "Immm", "property": "optical response and colour of a metal", "method": {"name": "r²SCAN", "program": "dft", "known_error": "In our tests on 21 metals, its reflectance near 633 nm missed the measured one by 4 percentage points in the median, but by 19 to 28 in copper, TiN and AuAl₂, and in an earlier test by 38 in VN."}, "notes": ["The spectrum is that of independent particles, without local fields or spin–orbit coupling. The free electrons' damping isn't calculated, but taken as 0.1 eV. The transitions between bands are smeared by 0.1 eV, and their lifetimes, which would smooth peaks and dips, are left out.", "A reflectance is a flat surface's at normal incidence, and the colour is that of its mirror reflection in daylight. They and ε are means over polarisations. The film is free-standing and has that mean ε, and the sunlight is AM1.5G. The sphere is far smaller than the wavelength, and a value for a range is a mean over photon energy.", "The lowest plasmon is taken as the first energy at which ε₁ rises through zero with an ε₂ under 2, or under 5 if that zero is sharp. The strongest peak of energy loss can lie far higher. Over 8 eV ε₁ often grazes zero, so the plasmon can be many eV wide, and another zero could have counted. Its energy hasn't been tested against measurement."], "structure": {"cell": {"a": 3.629, "b": 6.301, "c": 10.661}, "sites": [["Ni", "4g", 0, 0.3054, 0], ["Ni", "4i", 0, 0, 0.1502], ["Ni", "8l", 0, 0.2249, 0.337], ["Si", "4j", 0.5, 0, 0.3153], ["As", "2b", 0, 0.5, 0.5]], "relaxed_in": "r²SCAN", "starting_structure": "a calculated one from the Alexandria database"}, "values": {"unscreened_plasma_energy_of_free_electrons_eV": 3.42, "least_unscreened_plasma_energy_over_polarisations_eV": 2.71, "polarisation_of_plasmon_and_onset": "along b", "lowest_plasmon_eV": 19.51, "interband_onset_eV": null, "reflectance_percent": {"450 nm": 47, "550 nm": 56, "633 nm": 62, "650 nm": 64}, "permittivity_at_633_nm": {"ε1": -8.2, "ε2": 16}, "interband_ε2": {"0.5 eV": 88, "0.75 eV": 66, "1 eV": 42, "1.25 eV": 38, "1.5 eV": 29, "2 eV": 16, "3 eV": 9.4, "5 eV": 7.4}, "plasmonic_quality_−ε1/ε2_at_633_nm": 0.5, "colour_CIELAB": {"L*": 80, "a*": 1, "b*": 10, "C*": 10}, "sunlight_absorbed_by_an_opaque_piece_percent": 38, "daylight_through_a_10_nm_film_percent": 30, "width_of_hyperbolic_range_eV": 0.0, "absorption_of_a_small_sphere_in_water_um2_per_um3": {"400 to 700 nm": 22, "700 to 1350 nm": 4.3}, "mean_interband_ε2_from_800_to_2500_nm": 50}, "ground_state": {"method": "r²SCAN", "program": "dft", "energy_above_hull_meV_per_atom": 56, "magnetic_order": "none"}, "notes_on_the_results": {"notes": ["The free electrons' plasma energy is 3.42 eV (2.7 along a, 3.9 along b and 3.6 along c). The plasmon is given for light polarised along b, where the crystal conducts best. That polarisation's ε₁ first rises through zero at 3.00 eV, but with an ε₂ of 10 that is too damped to count as a plasmon. The lowest zero that is sharp, or has little loss, is the plasmon at 19.51 eV.", "For light polarised along b, the ε₂ of the transitions between bands is already over 1 at 0.3 eV, the lowest energy that is looked at, so no onset is given. A clear window, in which it stays under 1 just above the plasmon, is looked for only where the plasmon lies under 5 eV.", "At 633 nm, depending on the polarisation, it reflects 63% along a, 59% along b and 64% along c, a contrast of 5 points.", "The absorption of a small sphere of it in water has no strong, clear peak between 0.5 and 5 eV, but rises to 49 μm² per μm³ by 5 eV. The sphere's plasmon needs ε₁ near −3.5 and a small ε₂.", "From 6.57 eV to 8 eV, the highest that is looked at, ε₁ is negative for one polarisation and positive for another, and that is the widest of several such stretches. But to count as hyperbolic it has to be larger in size than ε₂ in both, and no such range is 0.05 eV wide. Within that stretch it comes nearest at 7.68 eV, where ε is 0.37 + 5.9i along a, 0.67 + 6.4i along b and −0.58 + 5.6i along c.", "The remaining notes are on the crystal's structure and ground state.", "Another structure of this formula, one from Alexandria in space group C2/m, lies 7 meV per atom below the crystal."]}, "run_times": {"this_property": ["r²SCAN single point with independent-particle optics (11 atoms, 480 k-points, 240-point k-mesh for the optics, 166 bands, k·p interpolation between the k-points): 2.6 min on 4 vCPUs (Intel Xeon)."]}}